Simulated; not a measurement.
{"formula": "C6H4Cl8N2P4", "space_group": "P2_1/c", "property": "effective masses", "method": {"name": "r²SCAN+rVV10 without spin–orbit coupling or phonons, as the bare bands' conductivity masses, averaged over each edge's carriers at 300 K", "program": "The DFT code and BoltzTraP2 26.3.1", "known_error": "We have no test on crystals of molecules, whose masses depend strongly on the functional, and whose real carriers often hop as small polarons."}, "notes": ["A carrier's mass is the harmonic mean over directions.", "The distance to the next band is the least at one k-point, among the states within 0.1 eV of the edge.", "Coordinates of k are in the reciprocal axes of the conventional cell.", "The remaining notes are on the crystal's structure and ground state.", "In a crystal of molecules, the gap in r²SCAN+rVV10 was typically 35 to 45% narrower than by G₀W₀ in our tests."], "caution": "Some of these results are doubtful; see the notes after them.", "values": {"electron_mass_mₑ": 1.8, "electron_masses_by_direction_mₑ": {"along b": 1.4, "at 3° from a": 1.4, "at 3° from the normal to the ab plane": 3.8}, "electron_density_of_states_mass_mₑ": 2.7, "effective_density_of_conduction_states_at_300_K_per_cm3": 1.1e+20, "conduction_bottom_at": "near k = (0.04, 0, 0.26)", "distance_to_the_next_conduction_band_eV": 0.0, "hole_mass_mₑ": 1.5, "hole_masses_by_direction_mₑ": {"along b": 0.67, "normal to the ab plane": 2.4, "along a": 9.2}, "hole_density_of_states_mass_mₑ": 2.7, "effective_density_of_valence_states_at_300_K_per_cm3": 1.1e+20, "valence_top_at": "zone-boundary point k = (0.5, 0, 0)", "distance_to_the_next_valence_band_eV": 0.1}, "structure": {"cell": {"a": 6.302, "b": 20.183, "c": 7.541, "beta": 113.81}, "sites": [["C", "4e", 0.0417, 0.0617, 0.0871], ["C", "4e", 0.185, 0.5386, 0.5031], ["C", "4e", 0.2269, 0.0233, 0.0905], ["H", "4e", 0.3273, 0.5693, 0.5061], ["H", "4e", 0.4024, 0.0418, 0.1623], ["P", "4e", 0.1135, 0.1988, 0.0764], ["P", "4e", 0.1292, 0.1403, 0.414], ["N", "4e", 0.0853, 0.1255, 0.1786], ["Cl", "4e", 0.1547, 0.5956, 0.0669], ["Cl", "4e", 0.1841, 0.6993, 0.6785], ["Cl", "4e", 0.3517, 0.1733, 0.9621], ["Cl", "4e", 0.375, 0.0697, 0.5576]], "relaxed_in": "r²SCAN+rVV10", "starting_structure": "a measured one from the Crystallography Open Database"}, "ground_state": {"method": "r²SCAN+rVV10", "program": "dft", "energy_above_hull_meV_per_atom": 158, "magnetic_order": "none"}, "notes_on_the_results": {"notes": ["A check of the slopes at some points suggests that the interpolation makes the holes about 8% too light."]}, "run_times": {"this_property": ["r²SCAN+rVV10 single point with band energies, 7 runs (48 atoms, 12 k-points): from 11 s (bands at 2 k-points) to 4.1 min (bands at 320 k-points) on 16 vCPUs (Intel Xeon), summing to 15 min.", "BoltzTraP2, band interpolation and Boltzmann transport (48 atoms, 7 bands, 680 irreducible k-points): 9 s on 4 vCPUs (AMD EPYC).", "Together these used 4.0 vCPU-hours."]}}